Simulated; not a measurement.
{"subject": "Diffusion of one Hf adatom on bare TaC(100)", "series": ["Adatoms on bare TaC(100), in which the adatom changes", "Hf adatoms on bare faces of compounds and semiconductors, in which the substrate changes"], "substrate": "The cell has Ta₃₆C₃₆ and one adatom, in 9.45 × 9.45 Å at 90°, and is 22.2 Å high. The slab was cut from the bulk crystal, with 4 atomic layers. The lowest 2 are held at the bulk's places. Its lattice constants are r²SCAN+rVV10's. The clean slab was relaxed in each semilocal method, also from one random shake, which found nothing lower by over 0.02 eV.", "method": {"r²SCAN+rVV10": "Plane-wave PAW in the DFT code, with a cutoff of 450 eV (the middle of a smooth one), 4 × 4 k-points shifted off Γ, Gaussian smearing of 0.15 eV extrapolated to zero, and a dipole correction. Spin is collinear, with a free moment. Each site and saddle is converged to 0.03 eV/Å on DFT's own forces, and each saddle's DFT curvature along its path is negative or nearly zero, unless a doubt says otherwise. Forces had an SCF tolerance of 1e-6 eV an atom, which is looser than the default. Each energy had the default, and the program's search for lower electronic states.", "rev-vdW-DF2": "Converged in the same way in the same cell, with a cutoff of 420 eV. r²SCAN+rVV10's points didn't give its barriers, so it had a search of its own, from those paths.", "RPBE": "Converged in the same way in the same cell, with a cutoff of 420 eV. Its points began at r²SCAN+rVV10's, and it had no search of its own for other sites or paths.", "search": "The learned potential PET-MAD-S v1.6.0, corrected to this case's 15 r²SCAN+rVV10 points, proposed the structures. From 6 unlike places it found 2 sites and traced 2 paths between sites. Exchange with the surface's atoms isn't covered. Every energy here is DFT's, but which sites a saddle joins, and the stability of each point in other directions, rest on that corrected potential.", "left_out": "The energies have no zero-point or thermal part, and no spin–orbit coupling. The cell is neutral, and the surface has no defects but those named."}, "known_errors": ["Against 87 measured barriers on flat faces, mostly of metals, r²SCAN+rVV10's median error is 26% (0.08 eV), more often too high than too low, which misses our mark of 20%. Between cases that share an adatom or a substrate and differ by over 0.1 eV, it has the right order in 169 of 186 pairs, with a mean error of 47% of the mean difference. The measurements have errors too, and those of different laboratories sometimes differ severalfold. Only 9 of them aren't on metals (Ge(001), Si(001), TiO2(110), graphene), and there the median error is 31% (0.09 eV), or 26% in PBEsol.", "Against 26 measured adsorption energies of metal atoms, nearly all on metals, r²SCAN+rVV10's median error is 26% (0.53 eV; always guessing the measured median gives 15%), and it binds too strongly in 21. That misses our mark of 10%.", "A harder search from other starts, begun on another potential, was made for 19 random cases of this sort (4 slower ones, on the less symmetric faces above all, had not ended, and may do worse). It changed 1 of 18 barriers by over 0.03 eV (+0.12 eV), and 3 more had a value in only one of the searches. Rearranged structures are only met by chance, and it met one over 0.1 eV below the usual search's lowest in 4 of those cases. In one its lowest site was 0.1 eV (3%) lower.", "Thicker or wider slabs of this sort weren't tried with an adatom."], "meanings": "An adsorption energy is from the clean slab and the free atom, and is negative where the atom binds. A barrier for hopping is the highest saddle on the lowest route that was found from the adatom's lowest site to a copy of it, less that site's energy. A structure counts as rearranged, and not as a site, if an atom of the slab has left its place, or if the adatom lies over 2 Å below where it would touch the slab from above (by covalent radii).", "energies_eV": {"barrier for hopping, in the easiest direction": {"r²SCAN+rVV10": 0.176, "rev-vdW-DF2": 0.118, "RPBE": 0.095}, "adsorption energy": {"r²SCAN+rVV10": -4.681, "rev-vdW-DF2": -4.687, "RPBE": -3.905}}, "agreement_between_methods": ["The barrier for hopping spans 0.081 eV among these 3 methods, or 62% of their mean size.", "The adsorption energy spans 0.782 eV among these 3 methods, or 18% of their mean size.", "They agree on the sign of each energy that more than one of them gives."], "rates_per_second": {"about": "At 25, 100, 250 and 400 °C, for crossing one copy of that saddle from the site that its barrier counts from, by transition-state theory with no tunnelling or recrossing. Every method takes r²SCAN+rVV10's prefactors, which treat the adatom alone, on a held slab, as a quantum harmonic oscillator. The prefactors haven't been checked against measurements, and an error of 0.1 eV in a barrier changes a rate 49-fold at 25 °C and 5.6-fold at 400 °C.", "hopping, in the easiest direction": {"prefactor": "8.9e11, 8.9e11, 8.9e11, 8.9e11 (from vibrations of 1.5, 1.5 and 5.1 THz at the site, and 2.5 and 5.1 THz across the saddle)", "note": "The barrier is under 3 kT from 100 °C in RPBE, and from 250 °C in rev-vdW-DF2. The motion is then no longer by separate hops, and the rate is only a scale.", "r²SCAN+rVV10": "9.4e8, 3.7e9, 1.8e10, 4.3e10", "rev-vdW-DF2": "9.0e9, 2.3e10, 6.5e10, 1.2e11", "RPBE": "2.2e10, 4.6e10, 1.1e11, 1.7e11", "fastest_over_slowest": "23, 12, 6, 4"}}, "routes_in_r²SCAN+rVV10": {"barrier for hopping, in the easiest direction": "Routes of this height span the whole plane. On the corrected potential one of them has 2 moves, of 1.6 and 1.6 Å, and advances by (0.0, -3.2) Å."}, "sites_and_saddles_in_r²SCAN+rVV10": {"lowest site": {"nearest_neighbours_A": "1 C at 2.04, 1 Ta at 3.09, 3 Ta at 3.10", "height_over_the_clean_slab's_outermost_atom_A": 1.98, "most_displaced_atom_of_the_slab": "Ta, by 0.14 Å", "adatom's_Bader_charge_e": 0.67, "adatom's_Hirshfeld_moment_muB": 0.74, "cell's_moment_muB": 1.25, "change_in_the_work_function_eV": -0.54, "atoms_around_the_adatom_A": "Hf 0.00 0.00 0.00; C 0.00 0.00 -2.04; Ta 1.61 -1.61 -2.10; Ta 1.61 1.62 -2.10; Ta -1.62 -1.61 -2.10; Ta -1.62 1.62 -2.10; C 3.17 0.00 -1.99; C 0.00 -3.17 -1.99; C 0.00 3.17 -1.99; C -3.17 0.00 -1.99; Ta 0.00 0.00 -4.16"}, "saddle of the hop": {"energy_over_the_lowest_site_eV": 0.176, "nearest_neighbours_A": "1 C at 2.08, 2 Ta at 2.79", "height_over_the_clean_slab's_outermost_atom_A": 1.95, "most_displaced_atom_of_the_slab": "Ta, by 0.14 Å", "adatom's_Bader_charge_e": 0.76, "adatom's_Hirshfeld_moment_muB": 0.0, "change_in_the_work_function_eV": -0.44, "adatom's_rough_share_of_the_motion_along_the_path": 0.86, "atoms_around_the_adatom_A": "Hf 0.00 0.00 0.00; C 0.80 0.00 -1.92; Ta -0.79 1.68 -2.08; Ta -0.79 -1.68 -2.08; C -2.31 0.00 -1.86; Ta 2.44 1.61 -2.08; Ta 2.44 -1.61 -2.08; C 0.83 3.17 -1.95; C 0.83 -3.18 -1.95"}, "other site 1": {"energy_over_the_lowest_site_eV": 0.038, "nearest_neighbours_A": "2 C at 2.25, 2 Ta at 2.67", "height_over_the_clean_slab's_outermost_atom_A": 1.86, "most_displaced_atom_of_the_slab": "C, by 0.20 Å", "adatom's_Bader_charge_e": 0.91, "adatom's_Hirshfeld_moment_muB": 0.0, "change_in_the_work_function_eV": -0.48, "atoms_around_the_adatom_A": "Hf 0.00 0.00 0.00; C -1.50 0.00 -1.67; C 1.50 0.00 -1.67; Ta 0.00 1.73 -2.03; Ta 0.00 -1.73 -2.03; C -1.59 -3.18 -1.87; C -1.59 3.18 -1.87; C 1.59 -3.18 -1.87; C 1.59 3.18 -1.87; Ta -3.17 1.59 -2.00; Ta -3.17 -1.59 -2.00; Ta 3.17 -1.59 -2.00; Ta 3.17 1.59 -2.00"}}, "in_the_other_searches": {"rev-vdW-DF2": {"lowest site": {"nearest_neighbours_A": "2 C at 2.26, 2 Ta at 2.68", "size_of_the_adatom's_moment_muB": 0.0}, "saddle of the easiest hop": {"nearest_neighbours_A": "1 C at 2.09, 2 Ta at 2.81", "size_of_the_adatom's_moment_muB": 0.0}}}, "clean_surface": {"work_function_eV": {"r²SCAN+rVV10": 3.59, "rev-vdW-DF2": 3.88, "RPBE": 3.41}, "top_layer's_d_band_centre_from_the_Fermi_level_eV": {"r²SCAN+rVV10": {"Ta": 0.7}}}, "free_atom": {"moment_muB": {"r²SCAN+rVV10": 2.0, "rev-vdW-DF2": 2.0, "RPBE": 2.0}}, "run_times": ["r²SCAN+rVV10 relaxation of a clean slab (72 atoms): 499 s on 16 vCPUs (AMD EPYC).", "search for sites and paths on the learned potential PET-MAD-S v1.6.0 (73 atoms): 90 s on 8 vCPUs (AMD EPYC).", "r²SCAN+rVV10 single points that steer the search in the DFT code, 3 runs (73 atoms): 14 to 22 s each on one H100.", "search for sites and paths on the learned potential PET-MAD-S v1.6.0, corrected to the DFT points so far, 4 runs (73 atoms): 124 to 218 s each on 8 vCPUs (AMD EPYC).", "r²SCAN+rVV10 points that settle a minimum, and its search for lower states, in the DFT code, 2 runs (73 atoms): 54 to 60 s each on one H100.", "r²SCAN+rVV10 points that settle a saddle, and its search for lower states, in the DFT code (73 atoms): 68 s on one H100.", "r²SCAN+rVV10 single point of a clean slab, with the search for lower states, in the DFT code (72 atoms): 606 s on 16 vCPUs (Intel Xeon).", "r²SCAN+rVV10 states of a free atom in the DFT code (1 atoms): 61 s on 8 vCPUs (AMD EPYC).", "r²SCAN+rVV10 single points for the adatom's vibrations in the DFT code, 2 runs (73 atoms): 32 to 45 s each on one H100.", "rev-vdW-DF2 relaxation of a clean slab, 2 runs (72 atoms): 44 to 298 s each on 16 vCPUs (AMD EPYC).", "rev-vdW-DF2 single point of a clean slab, with the search for lower states, in the DFT code (72 atoms): 289 s on 16 vCPUs (AMD EPYC).", "rev-vdW-DF2 states of a free atom in the DFT code (1 atoms): 70 s on 8 vCPUs (Intel Xeon).", "rev-vdW-DF2 points that settle a minimum, and its search for lower states, in the DFT code, 2 runs (73 atoms): 38 to 40 s each on one H100.", "rev-vdW-DF2 points that settle a saddle, and its search for lower states, in the DFT code, 2 runs (73 atoms): 51 to 87 s each on one H100.", "RPBE relaxation of a clean slab, 2 runs (72 atoms): 25 to 300 s each on 16 vCPUs (AMD EPYC).", "RPBE single point of a clean slab, with the search for lower states, in the DFT code (72 atoms): 260 s on 16 vCPUs (AMD EPYC).", "RPBE states of a free atom in the DFT code (1 atoms): 27 s on 8 vCPUs (AMD EPYC).", "RPBE points that settle a minimum, and its search for lower states, in the DFT code, 2 runs (73 atoms): 37 to 39 s each on one H100.", "RPBE points that settle a saddle, and its search for lower states, in the DFT code (73 atoms): 57 s on one H100."]}